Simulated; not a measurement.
{"formula": "Ti5Ge3", "space_group": "P6_3/mcm", "property": "a structure, formation energy and energy above competing phases from up to four learned potentials", "method": {"name": "a look by learned potentials, starting from the crystal as relaxed in r²SCAN", "program": "UPET 0.3.1; MACE 0.3.16; ASE 3.30", "run_in": "the learned potential PET-MAD", "as_run": ["Learned potentials relaxed the crystal again, with its symmetry kept, so the structure and all values here come from their relaxations and not from DFT's. They give no moments and no gap. This is PET-MAD's structure."], "in_general": "Up to four learned potentials, and not DFT, relax the crystal, its elements and its likeliest competing phases: PET-MAD 1.6 and PET-OMATPES, which learned r²SCAN, and PET-OMat and MACE-MPA-0, which learned PBE. The first that suits it gives the values. None has dispersion or tells magnetic orders apart. For nine in ten dense, nonmagnetic crystals, volume was within 1% of r²SCAN's, and energy above competing phases within 25 meV per atom. ASE relaxes each structure, and our own scripts compare their energies. A gas is taken as a solid, with a fixed correction to r²SCAN's gas in the potentials that learned that functional."}, "notes": ["potential | learned from | space group | volume (Å³ per atom) | formation energy (eV per atom) | height above the lowest mixture (meV per atom)", "Fixed settings of the potentials' relaxations of a crystal and its competing phases, unless a run says otherwise: BFGS moves the atoms and the cell together, in steps of up to 0.15 Å, until the forces are under 0.003 eV/Å or ten energies in a row lie within 0.04 meV per atom. It stops after 300 steps, or fewer in a cell of over 20 atoms, and has then settled only if its energy moved by under 2 meV per atom in the last fifth of those steps."], "values": {"volume_in_a_learned_potential_at_its_own_relaxed_structure_in_Å³_per_atom": 16.08, "formation_energy_in_a_learned_potential_at_its_own_relaxed_structures_in_eV_per_atom": -0.759, "energy_above_competing_phases_in_a_learned_potential_at_its_own_relaxed_structures_in_meV_per_atom": -38}, "structure": {"cell": {"a": 7.55, "c": 5.194}, "sites": [["Ti", "4d", "1/3", "2/3", 0], ["Ti", "6g", 0.251, 0, 0.25], ["Ge", "6g", 0.6109, 0, 0.25]], "relaxed_in": "r²SCAN", "starting_structure": "a measured one from the Crystallography Open Database"}, "notes_on_the_results": {"notes": ["Learned potentials relaxed the crystal again, with its symmetry kept, so the structure and all values here come from their relaxations and not from DFT's. They give no moments and no gap. This is PET-MAD's structure.", "Relaxed Ti₅Ge₃: space group P6_3/mcm, 16 atoms in the primitive cell, 16.08 Å³ per atom, 5.90 g/cm³", "{\"group\": \"P6_3/mcm\", \"cell\": {\"a\": 7.541, \"c\": 5.225}, \"sites\": [[\"Ti\", \"4d\", \"1/3\", \"2/3\", 0], [\"Ti\", \"6g\", 0.2497, 0, 0.25], [\"Ge\", \"6g\", 0.6099, 0, 0.25]]}", "Neighbours: Ti1 has 8 Ti (2 at 2.61 and 6 at 3.16 Å) and 6 Ge at 2.67 Å. Ti2 has 5 Ge (2 at 2.58, 1 at 2.72 and 2 at 2.82 Å) and 10 Ti (4 at 3.16, 4 at 3.22 and 2 at 3.26 Å). Ge has 9 Ti at 2.58 to 2.82 Å and 2 Ge at 3.09 Å.", "PET-MAD | r²SCAN | P6_3/mcm | 16.08 | −0.759 | −38", "PET-OMATPES | r²SCAN | P6_3/mcm | 16.06 | −0.753 | −42", "PET-OMat | PBE | P6_3/mcm | 16.23 | −0.701 | −36", "MACE-MPA-0 | PBE | P6_3/mcm | 16.25 | −0.700 | −36", "Each potential's energies are on its own scale. It relaxed the elements too, and the listed phases that were likeliest to compete: 4 compounds of other formulas. In PET-MAD the energy above these competing phases is −38 meV per atom, which is the height above the mixture.", "In each potential, the lowest mixture is 53% Ti₁₀Ge₇ (structure by analogy, space group P-31m) and 47% Ti₂Ge (from Alexandria, space group P-62m), by atoms.", "Relaxing the crystal took 6 steps in PET-MAD, 7 steps in PET-OMATPES (from PET-MAD's result), 7 steps in PET-OMat and 8 steps in MACE-MPA-0."]}, "run_times": {"this_calculation": ["The learned potentials MACE-MPA-0, PET-MAD, PET-OMat and PET-OMATPES, relaxation in each, 9 runs: from 24 s (16 atoms) to 55 s (36 atoms) on 4 vCPUs (AMD EPYC), summing to 5.8 min."]}}